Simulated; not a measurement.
{"formula": "Ti2Ni2Sn", "space_group": "P4_2/mnm", "property": "orbital make-up of the electronic states", "method": {"name": "r²SCAN, with Löwdin's projections of the states", "program": "our DFT code", "known_error": "In our tests on 61 crystals, our DFT code and VASP agreed within 0.05 eV on a centre and 1 point on a share nine times in ten, but another choice of orbitals often changes a share by 10 to 60% of itself, and typically moves a centre by 0.1 eV, or by 0.3 for an early metal's d and 0.7 for a metal's p."}, "notes": ["Our DFT code projects the states on free atoms' orbitals, made orthogonal by Löwdin's method, and our own script averages over energy, so counts and shares are approximate.", "A shell's centre is the mean energy of the middle 80% of its filled states, over all its element's atoms, and its marks are the means around their 10% and 90% points. Its count includes its share of the bonds, so a formally empty shell has one too.", "Energies are from the Fermi level, and states are counted down to −12 eV, or −17 for Ti 3d, Sn 5s and Sn 5p. A shell may have gaps between its marks, so its centre is a mean and needn't be a level. Weight in a distant band can pull a mark far out, and the centre too.", "Densities of states are of both spins, and are converged to about 5%, except beside narrow peaks and in dips. Those at the Fermi level are averaged over about 0.1 eV, so beside a steep edge they take in its tail.", "The rest of the states lies in shells that aren't named, such as most elements' outer s, or in no orbital, as between the atoms. Most metals' empty p shells aren't projected on, so their neighbours' counts and shares take in part of that weight.", "These states are calculated without spin–orbit coupling, which would split Sn 5p."], "caution": "The crystal's structure or ground state is in some doubt; see the notes after the results.", "values": {"filled_shells": {"Ti 3d": {"electrons_per_atom": 3.0, "centre_eV": -2.05, "lower_mark_eV": -4.4, "upper_mark_eV": -0.4}, "Ni 3d": {"electrons_per_atom": 8.8, "centre_eV": -2.35, "lower_mark_eV": -3.6, "upper_mark_eV": -1.2}, "Sn 5s": {"electrons_per_atom": 1.4, "centre_eV": -8.43, "lower_mark_eV": -10.1, "upper_mark_eV": -3.8}, "Sn 5p": {"electrons_per_atom": 3.2, "centre_eV": -3.71, "lower_mark_eV": -6.4, "upper_mark_eV": -0.9}}, "states_at_the_fermi_level_per_eV_per_atom": 0.46, "mean_states_per_eV_per_atom_in_ranges_from_the_fermi_level": {"−1.5 to 0 eV": 0.88, "−0.3 to 0 eV": 0.5, "0 to 0.3 eV": 0.46, "0 to 1.5 eV": 0.93}, "shares_at_the_fermi_level_percent": {"Ti 3d": 62, "Ni 3d": 21, "Sn 5p": 6, "the rest": 11}, "states_at_the_fermi_level_per_eV_per_atom_of_its_element": {"Ti 3d": 0.71, "Ni 3d": 0.24, "Sn 5s": 0.011, "Sn 5p": 0.13}}, "structure": {"cell": {"a": 6.767, "c": 6.413}, "sites": [["Ti", "4f", 0.1453, 0.1453, 0], ["Ti", "4g", 0.3168, 0.6832, 0], ["Ni", "8j", 0.3722, 0.3722, 0.2056], ["Sn", "4d", 0, 0.5, 0.25]], "relaxed_in": "r²SCAN", "starting_structure": "a calculated one from the Materials Cloud three-dimensional crystals database, as copied in the data set Massive Atomic Diversity"}, "ground_state": {"method": "r²SCAN", "program": "our DFT code", "energy_above_hull_meV_per_atom": 13, "magnetic_order": "none"}, "notes_on_the_results": {"notes": ["Within 1.5 eV of the Fermi level the density of states, per eV and atom and averaged over about 0.1 eV, is highest (1.90) at the lower end of that range. Within 1.5 eV of the Fermi level it is lowest (0.42) at +0.05 eV.", "The remaining notes are on the crystal's structure and ground state.", "Learned potentials relaxed some other structures of this formula and put them higher, and DFT didn't calculate them, so one may still be lower."]}, "run_times": {"this_property": ["Our DFT code, r²SCAN single point with density of states (20 atoms, 6×6×6 k-mesh, 10×10×10 k-mesh for the density of states): 64 s on 16 vCPUs (AMD EPYC)."]}}